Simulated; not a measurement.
{"material": "Fm-3m Co₂FeSi(110) on Pm-3m HoMg(110)", "family": "joints between two conductors", "design": {"substrate": "HoMg", "film": "Co2FeSi", "fit": 1}, "method": "One abrupt interface between two stoichiometric slabs in vacuum, at 0 K, with the film strained to the substrate. Indices are on the axes of each space group's standard setting. Each crystal was relaxed beforehand in r²SCAN+rVV10 in VASP. The learned potential PET-MAD ranked its faces and endings, and with D3 chose the arrangement, and but for magnetic metals and some other magnets set the film's thinning and inner displacements and each slab's far face, which DFT holds as they are. r²SCAN+rVV10 in our DFT code (PAW, 480 eV, dipole correction) relaxed up to 6 Å on each side of the interface, and the same atoms of each slab alone, for up to three pairs of endings. The values are those of the pair with the highest work of separation less the cost of its two cuts, which is the potential's less what the bare slabs gain in DFT.", "check_against_measurements": {"summary": "The works were compared with published values for 30 pairs. The 6 pairs of solid elements, whose values rest on estimated surface energies, were 0.27 J/m² off (root mean square), but the 24 of a metal on a carbide, nitride or boride, mostly measured as liquid drops and then raised by 28% (the median by which the solid metals' calculated surface energies exceed their liquids' measured surface tensions), were 1.3 J/m² too high on average, and their differences hardly beat predicting none (1.15 against 1.26 J/m²). The work functions of 41 faces, nearly all of elements, were 0.31 eV off, and 0.11 eV too low on average. Works between other compounds, and the distance, are unchecked. About a fifth of the library was added after this comparison: most of its magnets, ordered alloys and semimetals, every crystal of over 24 atoms, and those with Pr, Nd or a noble gas.", "properties": {"work of separation": {"bar": "missed, with an error in a change of 1.18 J/m², against a bar of 0.45 and 1.44 for predicting no change", "least_change_taken_as_resolved": "1.45 J/m²"}, "contact potential": {"bar": "missed, with an error in a change of 0.41 eV, against a bar of 0.30 and 0.82 for predicting no change", "least_change_taken_as_resolved": "0.45 eV"}}}, "known_limit": "Where our DFT code holds a lanthanide's 4f shell in the core, it uses pslibrary's PAW files with an added f projector. That projector was set by agreement with VASP, so a repeat in VASP isn't wholly independent.", "warnings": ["r²SCAN often makes a magnetic metal's moments too large, as it may Co₂FeSi's.", "The 4f electrons of Ho are held in the core, as for a trivalent atom, by pslibrary's PAW files with an added f projector that was set by agreement with VASP.", "Nothing tests how far the two crystals would react in time, or whether this interface could be grown. Other faces, endings or oxygen contents can give very different values."], "substrate": {"formula": "HoMg", "space_group": "Pm-3m", "lattice_lengths_A": [3.764, 3.764, 3.764], "face": "(110)", "cells_in_the_ending": 1, "outer_planes_before_relaxing": "HoMg, HoMg at 2.7 Å", "on_the_relaxed_bare_face": "each element's outermost atom lies at a depth of 0.0 Å for Mg and 0.4 Å for Ho", "bare_work_function_eV": 3.82}, "film": {"formula": "Co2FeSi", "space_group": "Fm-3m", "lattice_lengths_A": [5.587, 5.587, 5.587], "face": "(110)", "cells_in_the_ending": 1, "outer_planes_before_relaxing": "Co₂FeSi, Co₂FeSi at 2.0 Å", "on_the_relaxed_bare_face": "each element's outermost atom lies at a depth of 0.0 Å for Si, 0.0 Å for Fe and 0.2 Å for Co", "note": "The lattice lengths are the unstrained crystal's, and the bare levels the strained film's.", "bare_work_function_eV": 5.08}, "fit": "1 cell of Co₂FeSi(110) on 1 of HoMg(110), with [1-10] along [001], in 20.0 Å² and 34 atoms; the film is strained by −4.7% and −4.7% in the plane and +5.2% along its normal", "values": {"work_of_separation_J_per_m2": 3.44, "shortest_distance_across_A": 2.69, "contact_potential_eV": 1.25}, "standard_errors": {}, "definitions": {"work_of_separation_J_per_m2": "The energy to part the interface into two relaxed slabs, with the film still strained.", "shortest_distance_across_A": "The shortest distance between an atom of the substrate and one of the film.", "contact_potential_eV": "The film's work function less the substrate's, on the bare faces that join."}, "search": ["the learned potential PET-MAD, with D3's dispersion, relaxed 32 placings, and has a work of separation of 3.04 J/m² for this one", "HoMg ends, before relaxing and in one cell of its face, in HoMg, HoMg at 2.7 Å", "Co₂FeSi ends, before relaxing and in one cell of its face, in Co₂FeSi, Co₂FeSi at 2.0 Å", "the potential has no spin, and was given Y in place of Ho, Ni in place of Co and Cr in place of Fe", "in the search, magnetic Co₂FeSi kept its bulk's structure throughout"], "other_endings": [], "bonding": "shortest distance across 2.69 Å (Si–Ho, the film's atom first); contacts within 1.17 times their covalent radii and 0.7 Å of both atoms' shortest: Si–Ho 5.0 per nm² at 2.69 Å, Co–Mg 10.0 per nm² at 2.71 Å, Fe–Mg 10.0 per nm² at 2.80–2.81 Å, Co–Ho 20.0 per nm² at 3.35–3.36 Å", "magnetism": ["bulk Co₂FeSi is ferromagnetic, with 1.5 µB on Co and 3.1 µB on Fe and 6.0 µB for each formula unit, which came lowest from 10 collinear starts in VASP's r²SCAN before it was relaxed, by 186 meV for each magnetic atom; longer and non-collinear orders weren't tried, and the real crystal's may differ", "in our DFT code's spheres, which differ from VASP's, its magnetic atoms nearest the interface have 1.3 µB on Co and 3.0 µB on Fe, against 1.3 µB on Co and 3.1 µB on Fe at the bare face; inside the slab they have 1.4 µB on Co and 3.0 µB on Fe", "with spins started as in the bulk, the joined cell has 32.2 µB, and its parts 33.4"], "moments_of_the_structures_atoms_bohr_magnetons": [-0.22, -0.06, -0.04, -0.01, 0.06, 0.0, -0.04, -0.01, -0.04, -0.04, 1.45, 1.45, 2.98, -0.05, 1.41, 1.41, 2.93, -0.02, 1.43, 1.43, 2.98, -0.01, 1.45, 1.45, 2.96, -0.01, 1.31, 1.31, 2.92, -0.01, 1.28, 1.28, 2.96, -0.02], "structure": {"cell_A": [[3.764, 0.0, 0.0], [0.0, 5.323, 0.0], [0.0, 0.0, 38.4]], "symbols": "Ho Mg Ho Mg Ho Mg Ho Mg Ho Mg Co Co Fe Si Co Co Fe Si Co Co Fe Si Co Co Fe Si Co Co Fe Si Co Co Fe Si", "substrate_atoms": 10, "positions_from_the_learned_potential_A": [[3.76, 5.31, 7.5], [1.88, 2.65, 7.35], [3.76, 2.66, 10.03], [1.88, 5.32, 10.12], [0.0, 0.0, 12.76], [1.88, 2.66, 12.76], [3.76, 2.68, 15.47], [1.89, 0.02, 15.38], [0.01, 5.32, 18.01], [1.89, 2.66, 18.33], [0.02, 4.0, 31.05], [0.02, 1.34, 31.05], [1.9, 0.01, 31.05], [1.9, 2.67, 31.05], [1.9, 1.34, 28.97], [1.9, 4.0, 28.97], [0.02, 2.67, 28.97], [0.02, 0.01, 28.97], [0.02, 4.0, 26.89], [0.02, 1.34, 26.89], [1.9, 0.01, 26.89], [1.9, 2.67, 26.89], [1.9, 1.34, 24.82], [1.9, 4.0, 24.82], [0.02, 2.67, 24.82], [0.02, 0.01, 24.82], [0.02, 4.0, 22.74], [0.02, 1.34, 22.74], [1.9, 0.01, 22.74], [1.9, 2.67, 22.74], [1.9, 1.34, 20.66], [1.9, 4.0, 20.66], [0.02, 2.67, 20.66], [0.02, 0.01, 20.66]], "relaxed_positions_A": [[3.76, 5.31, 7.5], [1.88, 2.65, 7.35], [3.76, 2.66, 10.03], [1.88, 5.32, 10.12], [0.0, 0.0, 12.76], [1.88, 2.66, 12.76], [3.76, 2.67, 15.43], [1.88, 0.01, 15.4], [0.0, 5.33, 18.06], [1.88, 2.66, 18.17], [0.01, 4.0, 30.76], [0.01, 1.34, 30.76], [1.89, 0.0, 30.76], [1.89, 2.67, 30.76], [1.89, 1.34, 28.68], [1.89, 4.0, 28.68], [0.01, 2.67, 28.68], [0.01, 0.0, 28.68], [0.01, 4.0, 26.6], [0.01, 1.34, 26.6], [1.89, 0.0, 26.6], [1.89, 2.67, 26.6], [1.89, 1.33, 24.59], [1.89, 4.0, 24.59], [0.01, 2.67, 24.6], [0.01, 0.0, 24.57], [0.01, 3.96, 22.59], [0.01, 1.38, 22.59], [1.89, 0.0, 22.55], [1.89, 2.67, 22.44], [1.89, 1.3, 20.51], [1.89, 4.03, 20.51], [0.0, 2.67, 20.26], [0.01, 0.0, 20.75]], "largest_force_eV_per_A": 0.063}, "run_times": ["structure search with the learned potential PET-MAD and D3 (34 atoms): 70 s on 16 vCPUs (AMD EPYC).", "r²SCAN+rVV10 relaxation of a slab in our DFT code (34 atoms): 887 s on 16 vCPUs (AMD EPYC).", "r²SCAN+rVV10 single point of a slab in our DFT code (34 atoms): 2,667 s on 16 vCPUs (Intel Xeon).", "r²SCAN+rVV10 relaxation of a slab in our DFT code, 2 runs (10 to 24 atoms): 29 to 89 s each on 16 vCPUs (AMD EPYC).", "r²SCAN+rVV10 single point of a slab in our DFT code, 2 runs (10 to 24 atoms): 9 to 30 s each on 16 vCPUs (AMD EPYC)."]}